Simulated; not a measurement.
{"formula": "Zr10Al6O", "space_group": "P-31m", "property": "surface energy and work function", "of": {"face": "(0 0 0 1)", "termination": "half a plane of Zr, with Zr3Al3 at 1.39 Å beneath it as cut"}, "method": {"name": "r²SCAN on a slab", "program": "dft", "known_error": "In our r²SCAN tests on four faces of Fe and Ni, work functions were 0.25 to 1.0 eV too low, and Fe's mean surface energy matched measurement; other magnets' are untested."}, "notes": ["The slab was started in the crystal's magnetic order, and no other was tried at the face.", "The surface stress is rough: in our test on one face of a metal, it went from 0.8 to 1.9 N/m with the mesh and the thickness.", "The cut leaves half of one plane on each side, and a face that ends in a whole plane can have very different values.", "The cut breaks 23.7 Zr–Zr (2.79 to 3.54 Å), 20.3 Zr–Al (2.88 to 3.11 Å) and 5.1 Al–Al (3.21 Å) bonds per nm², for the two new faces together.", "The slab is bare and stoichiometric. A learned potential (PET-OMat) chose its cut and starting positions, from which r²SCAN relaxed it. A reconstruction may have been missed, and no other thickness was tried."], "caution": "The crystal's structure or ground state is in some doubt; see the notes after the results.", "values": {"surface_energy_J_per_m2": 1.73, "work_function_eV": 3.49, "tensile_surface_stress_averaged_over_directions_N_per_m": 2.1, "outer_atoms_move_out_from_slab_middle_A": {"Zr": 0.06}}, "structure": {"cell": {"a": 8.261, "c": 5.577}, "sites": [["Zr", "2c", "1/3", "2/3", 0], ["Zr", "2d", "1/3", "2/3", 0.5], ["Zr", "6k", 0.2329, 0, 0.2461], ["Al", "6k", 0.3987, 0, 0.746], ["O", "1a", 0, 0, 0]], "relaxed_in": "r²SCAN", "starting_structure": "a calculated one from the Materials Project", "slab": {"atoms": 68, "thickness_A": 11.2, "surface_cell": {"a": 8.26, "b": 14.31, "gamma": 90.0}}}, "ground_state": {"method": "r²SCAN", "program": "dft", "energy_above_hull_meV_per_atom": 42, "magnetic_order": "antiferromagnetic"}, "notes_on_the_results": {"notes": ["Another cut of this face gives 1.77 J/m², as the mean of its two sides.", "Another cut of this face gives 1.66 J/m².", "The remaining notes are on the crystal's structure and ground state.", "Another structure of this formula, one from the Materials Project in space group P-3m1, lies 12 meV per atom below the crystal.", "DFT often gives a metal weak moments that the real one lacks, so this one's may not be real."]}, "run_times": {"this_property": ["The learned potential PET-OMat, first guess at the structure, which DFT may not use (34 atoms): 10 s on 4 vCPUs (AMD EPYC).", "The learned potential PET-OMat, screening and relaxations of candidate slabs, 5 runs: from 11 s (at most 96 atoms) to 3.5 min (at most 165 atoms, 5 faces) on 16 vCPUs, summing to 8.6 min.", "r²SCAN relaxation in a fixed cell, 5 runs (spin-polarised, cell with vacuum): from 67 s (34 atoms, 25 k-points, 5 steps) to 30 min (102 atoms, 10 k-points, 7 steps) on 16 vCPUs (Intel Xeon), summing to 82 min.", "r²SCAN single point, 7 runs (spin-polarised): from 1.9 min (34 atoms, 49 k-points, cell with vacuum) to 31 min (102 atoms, 21 k-points, cell with vacuum) on 16 vCPUs, summing to 79 min.", "r²SCAN single point (34 atoms, 350 k-points, spin-polarised): 12 s on one H100 GPU.", "r²SCAN single point (34 atoms, 294 k-points, spin-polarised): 5.4 min on 4 vCPUs (Intel Xeon 6975P-C).", "Together these used 46 vCPU-hours and 12 s of an H100.", "These runs were for 5 cuts of its faces together."]}}